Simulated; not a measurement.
{"formula": "Sr2ZnSbP", "space_group": "P2_1/m", "property": "relaxed structure and formation energy", "method": {"name": "r²SCAN+rVV10", "program": "dft", "known_error": "On compounds with a large volume per atom in our tests, it missed measured formation enthalpies by 0.06 eV per atom and volumes by 1.7% on average. Its competing phases and elements may have used one too. Put on one zero, their energies agreed within 0.13 meV per atom in nine of ten, but about one magnetic run in fifty ended in another state."}, "notes": ["A learned potential took the relaxation's first steps, and DFT finished it. No distortion of lower symmetry was looked for, except any that an order of spins or orbitals brings, so the crystal may be unstable against one.", "The values with spin–orbit coupling rest on a further run, with no atom moved. All the others leave it out.", "The hull is built from a list of measured and predicted phases of these elements, in the same method. Most of those were relaxed by a learned potential and then loosely by DFT, which in a few left the potential's cell as it was.", "A label such as Sr1 counts that element's sites, in the structure's order.", "Our list of phases has no other structure of this formula, so none was compared.", "Without spin–orbit coupling, a narrow gap in r²SCAN+rVV10 of a compound of Sb, Te, Hg or Tl can be too wide as well as too narrow."], "caution": "Some of these results are doubtful; see the notes after them.", "structure": {"cell": {"a": 7.528, "b": 4.423, "c": 9.309, "beta": 106.76}, "sites": [["Sr", "2e", 0.1894, 0.25, 0.3951], ["Sr", "2e", 0.2263, 0.25, 0.9698], ["Zn", "2e", 0.5143, 0.25, 0.7379], ["Sb", "2e", 0.6901, 0.25, 0.3018], ["P", "2e", 0.8259, 0.25, 0.8234]], "relaxed_in": "r²SCAN+rVV10", "before_relaxation": {"source": "a calculated one from the Alexandria database", "space_group": "P2_1/m", "cell": {"a": 7.642, "b": 4.454, "c": 9.409, "beta": 107.02}, "sites": [["Sr", "2e", 0.1885, 0.25, 0.3936], ["Sr", "2e", 0.2235, 0.25, 0.9703], ["Zn", "2e", 0.5134, 0.25, 0.7383], ["Sb", "2e", 0.6934, 0.25, 0.302], ["P", "2e", 0.8255, 0.25, 0.8234]]}}, "values": {"formation_energy_eV_per_atom": -1.06, "energy_above_hull_meV_per_atom": 9, "cohesive_energy_eV_per_atom": 3.44, "band_gap_eV": 0.67, "gap_is_direct": false, "least_direct_gap_eV": 0.9, "density_g_per_cm3": 4.4, "volume_Å3_per_atom": 29.68, "magnetic_order": "none", "formation_energy_with_spin_orbit_eV_per_atom": -1.059, "band_gap_with_spin_orbit_eV": 0.64, "least_direct_gap_with_spin_orbit_eV": 0.88, "dimensions_of_bonding": 3, "is_polar": false, "nearest_neighbours_Å": {"Zn–P": 2.25, "Zn–Sb": 2.66, "Sr–P": 2.93}, "neighbours": {"Sr1": "2 P at 2.98 Å (96° apart), 3 Zn (1 at 3.41 and 2 at 3.60 Å) and 3 Sb (2 at 3.49 and 1 at 3.61 Å) [1 more Sb at 4.10 Å]", "Sr2": "3 P (1 at 2.93 and 2 at 3.03 Å), 1 Zn at 3.47 Å and 2 Sb at 3.55 Å [1 more Sb at 3.94 Å]", "Zn": "1 P at 2.25 Å and 2 Sb at 2.66 Å", "Sb": "2 Zn at 2.66 Å (113° apart) and 5 Sr (2 at 3.49, 2 at 3.55 and 1 at 3.61 Å) [1 more Sr at 3.94 Å]", "P": "1 Zn at 2.25 Å and 5 Sr (1 at 2.93, 2 at 2.98 and 2 at 3.03 Å) [PZnSr₅ octahedron, angles 85 to 99°]"}, "lowest_mixture_of_other_formulas": [{"formula": "Sr2ZnP2", "space_group": "Cmc2_1", "share_of_atoms": 0.5, "formation_energy_eV_per_atom": -1.119, "structure_is_from": "Alexandria"}, {"formula": "Sr2ZnSb2", "space_group": "Ibam", "share_of_atoms": 0.5, "formation_energy_eV_per_atom": -1.017, "structure_is_by_analogy": true}], "energy_above_that_mixture_meV_per_atom": 9}, "notes_on_the_results": {"notes": ["With a gap as narrow as this crystal's, r²SCAN+rVV10 can put the wrong valley lowest, as it does in Ge.", "Through its 2 P, Sr1 shares an edge with 1 Sr, and corners with 6 Sr (Sr–P–Sr 96 to 171°). Through its 3 P, Sr2 shares edges with 3 Sr, and corners with 6 Sr (Sr–P–Sr 94 to 171°). That count leaves out Zn and Sb.", "The formation energy is relative to fcc Sr (ferromagnetic in r²SCAN+rVV10, unlike the real metal; the moments lower that metal by about 8 meV per Sr atom), hcp Zn, rhombohedral Sb and black P (measured enthalpies usually start from red P or else from white P, which lies higher).", "No moments survive from a start with parallel spins.", "The band gap is indirect, from Γ to a point near k = (0.31, 0.47, −0.17). The least direct gap lies at Γ. Here k is in the reciprocal axes of the conventional cell."]}, "run_times": {"relaxation_and_ground_state": ["The learned potential PET-MAD, first guess at the structure, which DFT may not use (10 atoms): 12 s on 4 vCPUs (Intel Xeon).", "r²SCAN+rVV10 single point, 2 runs (10 atoms): 13 s (48 k-points) and 18 s (36 k-points, spin-polarised) on 4 vCPUs (AMD EPYC).", "r²SCAN+rVV10 single point, 2 runs (10 atoms): 11 s (140 k-points) and 12 s (192 k-points) on 16 vCPUs (AMD EPYC).", "r²SCAN+rVV10 relaxation (10 atoms, 60 k-points, 5 steps): 13 s on 16 vCPUs (AMD EPYC).", "r²SCAN+rVV10 single point with band energies (10 atoms, 72 k-points, bands at 134 k-points): 24 s on 16 vCPUs (AMD EPYC).", "r²SCAN+rVV10 single point with band energies, 2 runs (10 atoms, 72 k-points): 12 s (bands at 16 k-points) and 18 s (bands at 15 k-points) on 4 vCPUs (AMD EPYC).", "r²SCAN+rVV10+SOC single point with band energies (10 atoms, 48 k-points, bands at 13 k-points): 13 s on 16 vCPUs (AMD EPYC).", "Together these used 24 vCPU-minutes."]}}